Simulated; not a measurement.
{"formula": "K2MnF5", "space_group": "C2/c", "property": "altermagnetism and spin splitting", "method": {"name": "r²SCAN+U (U = 1.7 eV on Mn)", "program": "dft", "known_error": "Its classing of a given order agreed with a second analysis for all 137 antiferromagnets in our tests, and r²SCAN overstated the largest splitting by 40% in the one metal that we set against photoemission (Yang et al., arXiv:2405.12575)."}, "notes": ["These values belong to the calculated collinear order, which may well not be the real one, and another order would have others.", "In the calculated order, spins are opposed in all of the Mn–Mn pairs at 4.12 Å and in none at 5.74 Å. The real crystal's pattern can be another.", "The remaining notes are on the crystal's structure and ground state.", "In our tests on five chlorides and bromides, the gap in r²SCAN with a U was up to 1.5 eV too narrow. We have tested no fluoride, whose gap may be several eV too narrow.", "r²SCAN+U can choose the wrong magnetic order, or give one to a crystal that really has none."], "caution": "Some of these results are doubtful; see the notes after them.", "structure": {"cell": {"a": 11.673, "b": 5.738, "c": 8.243, "beta": 110.03}, "sites": [["K", "8f", 0.1638, 0.4608, 0.3318], ["Mn", "4a", 0, 0, 0], ["F", "4e", 0, 0.102, 0.25], ["F", "8f", 0.1177, 0.2333, 0.589], ["F", "8f", 0.1253, 0.2131, 0.0316]], "relaxed_in": "r²SCAN+U (U = 1.7 eV on Mn)", "starting_structure": "a calculated one from the Alexandria database"}, "values": {"is_altermagnet": true, "largest_spin_moment_within_a_sphere_μB": 3.29, "wave_type": "d", "mean_splitting_in_the_top_1_eV_of_filled_states_eV": 0.008, "mean_splitting_in_the_bottom_1_eV_of_empty_states_eV": 0.023, "largest_splitting_in_those_filled_states_eV": 0.024, "is_clearly_below_other_sorts_of_order": false, "best_other_order_less_best_altermagnet_meV_per_magnetic_atom": 0.0}, "ground_state": {"method": "r²SCAN+U", "program": "dft", "energy_above_hull_meV_per_atom": 0, "magnetic_order": "antiferromagnetic"}, "notes_on_the_results": {"notes": ["It is an altermagnet, of d-wave type. No translation or inversion takes one spin's atoms to the other's, but a twofold rotation does. So the two spins' bands are split, with a sign that changes across two surfaces through Γ. Of the orders that were searched, the best that isn't an altermagnet lies within 0.5 meV per Mn of it, which is too close to rank. That compares the best order of each sort on the structure and k-points of the search's rougher runs, and so leaves out what each gains by relaxing. An order that alternates from cell to cell is no altermagnet. For each of the 5 distinct ways to double the cell, the one that is most like this order was also run, with no atom moved from this order's own relaxed structure. The lowest of those, which alternates across the (110) planes, lies within 0.5 meV per Mn of it, which is too close to rank. The energy that is given for the best other order counts the lowest of the doubled cells too.", "The splittings leave out spin–orbit coupling, and are between each band and the same band of the other spin at its k-point. A mean splitting is over a mesh of 251 k-points that is skewed to keep off the planes where symmetry allows no splitting. The largest splitting found in the top 1 eV of the filled states is 0.024 eV, between −0.02 and 0.00 eV from the valence top, at the zone-boundary point k = (0.5, 0.5, −0.5). Bands are paired in order of energy, which understates a splitting where they cross. Here k is in the reciprocal axes of the conventional cell."]}, "run_times": {"this_property": ["r²SCAN+U single point with band energies (16 atoms, 192 k-points, bands at 125 k-points, spin-polarised): 34 s on 16 vCPUs (Intel Xeon).", "r²SCAN+U single point, 6 runs (spin-polarised): from 15 s to 58 s (both of those: 32 atoms, 60 k-points) on 16 vCPUs, summing to 2.8 min.", "Together these used 54 vCPU-minutes."]}}